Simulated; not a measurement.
{"formula": "KEu(NH2)3", "space_group": "P2_1/c", "property": "band gap", "method": {"name": "HSE06, without phonons or spin–orbit coupling", "program": "our DFT code", "known_error": "In our tests on three rock-salt chalcogenides of divalent europium, HSE06's gap was 1 to 1.5 eV narrower than the measured one, and we have no test on its other compounds."}, "notes": ["With divalent europium this gap depends on the code: VASP's is usually about 0.3 eV narrower than our DFT code's.", "HSE06 with spin–orbit coupling isn't set up here for magnets.", "Coordinates of k are in the reciprocal axes of the conventional cell.", "The remaining notes are on the crystal's structure and ground state.", "r²SCAN can make the volume of a compound of divalent Eu 5% too small.", "r²SCAN can choose the wrong magnetic order in a metal."], "caution": "The crystal's structure or ground state is in some doubt; see the notes after the results.", "values": {"band_gap_eV": 0.71, "gap_type": "direct", "valence_top_at": "Γ", "conduction_bottom_at": "Γ", "least_direct_gap_eV": 0.71, "band_gap_with_spin_orbit_eV": null}, "structure": {"cell": {"a": 6.927, "b": 11.609, "c": 7.013, "beta": 109.49}, "sites": [["K", "4e", 0.2387, 0.0853, 0.1037], ["Eu", "4e", 0.357, 0.7378, 0.5909], ["N", "4e", 0.1183, 0.6503, 0.7623], ["N", "4e", 0.3094, 0.5859, 0.3153], ["N", "4e", 0.3718, 0.178, 0.5461], ["H", "4e", 0.0112, 0.1992, 0.7637], ["H", "4e", 0.0893, 0.5816, 0.8401], ["H", "4e", 0.1563, 0.5841, 0.2316], ["H", "4e", 0.2224, 0.1704, 0.5386], ["H", "4e", 0.354, 0.5059, 0.2855], ["H", "4e", 0.4163, 0.0933, 0.5548]], "relaxed_in": "r²SCAN", "starting_structure": "a guess, made by putting other elements into another crystal's structure, and relaxing or resizing it with learned potentials"}, "ground_state": {"method": "r²SCAN", "program": "our DFT code", "energy_above_hull_meV_per_atom": 0, "band_gap_eV": 0.0, "magnetic_order": "ferromagnetic", "kind_of_order_is_decided_in_this_method": false}, "notes_on_the_results": {"notes": ["Both edges belong to the majority spin.", "The valence bands are as high at the zone-boundary point k = (0.5, 0, 0), to within 0.01 eV.", "The structure was relaxed as a metal's, since r²SCAN leaves it no gap.", "The remaining notes are on the crystal's structure and ground state.", "The crystal's relaxation began in space group P2_1 with 44 atoms in the primitive cell, and ended within 0.03 Å of the higher symmetry of space group P2_1/c.", "The magnetic order is undecided, since the lowest states are too close to rank with confidence.", "r²SCAN puts europium's filled 4f states too high, which often closes a gap, and then makes its magnetic order unreliable. In that functional the crystal's electrons nearly fill whole bands, so the real one may well be a semiconductor."]}, "run_times": {"this_property": ["Our DFT code, HSE06 single point, 2 runs (44 atoms, 32 k-points, spin-polarised): 99 s to 1.9 min each on 32 vCPUs (Intel Xeon).", "Our DFT code, PBEsol+U single point, 2 runs (44 atoms, 6 k-points, spin-polarised): 14 s each on 4 vCPUs (Intel Xeon).", "Our DFT code, PBEsol+U search for the lowest filling of the orbitals (44 atoms, 6 k-points, spin-polarised, light settings): 1.8 min on 4 vCPUs (Intel Xeon).", "Our DFT code, HSE06 single point with band energies (44 atoms, 32 k-points, bands at 5 k-points, spin-polarised): 1.9 min on 32 vCPUs (Intel Xeon).", "Together these used 3.1 vCPU-hours."]}}